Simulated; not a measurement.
{"formula": "Cu2HgGeSeS3", "space_group": "Cm", "property": "point defect", "of": {"defect": "Sm on Hg's site"}, "method": {"name": "r²SCAN supercell at one k-point, searched from several starting structures in PBEsol, corrected for its size, and set against HSE06's band edges, with the 4f electrons of Sm held in the core, as many as Sm³⁺ has", "program": "VASP 6.6.1, with our DFT code for the band edges and the permittivity, and pydefect 0.10.1 for the correction", "known_error": "This sort of defect wasn't checked systematically, but donors' levels deeper than 0.1 eV were 0.4 eV from measured ones on average, and anion vacancies' 0.6 eV; any level at which the 4f shell of Sm gains or loses an electron is missing, and so is any charge that needs one; formation energies were 0.5 eV off for Schottky and Frenkel pairs, nearly all in halides, and a like calculation of neutral oxygen vacancies was 0.8 eV off."}, "notes": ["Charges from +1 to −1 were calculated, in a supercell of 48 atoms whose images lie 10.3 Å apart. There, at one mean-value k-point, away from Γ, VASP relaxed nine defect structures with PBEsol, and then, with r²SCAN, the best at each charge that the defect held. A relaxation stops, often at its first step in the second functional, once it is predicted to gain under 4 meV more in the first or 8 meV in the second, and that gain is counted. One that runs out of steps may have up to 50 meV left. The size correction (after Kumagai and Oba) uses a static permittivity of 12.9 to 16.3 by axis, from our DFT code's perturbation theory with r²SCAN. That functional gives this crystal a direct gap of only 0.24 eV, so the permittivity is a rough one, from a coarse k-mesh that avoids the points of high symmetry.", "The 4f electrons of Sm are held in the core, so any band edge, level or trapping that they would bring is left out.", "The remaining notes are on the crystal's structure and ground state.", "r²SCAN puts Cu's and Ag's filled d levels too high, so such a compound's gap is typically 0.6 to 1.1 eV too narrow, and can close."], "caution": "Some of these results are doubtful; see the notes after them.", "values": {"host_band_gap_eV": 0.94, "stable_charges": [1, 0], "transition_levels": [{"charges": "+1/0", "above_valence_band_eV": 0.94, "below_conduction_band_eV": 0.01, "kind": "shallow donor"}], "formation_energy_with_fermi_level_at_valence_band_top_eV": {"+1": 0.75, "0": 1.68}, "formation_energy_with_fermi_level_in_mid_gap_eV": 1.22, "growth_for_these_energies": {"favours_the_defect": "most", "chemical_potentials_from_elements_at_0_K_eV": {"Sm": -5.3, "Hg": -0.01}, "in_equilibrium_with": ["the phases into which the crystal would decompose, in its place", "elemental Ge", "solid GeS₂ from the Materials Project", "solid HgSe from the Materials Project", "solid Cu₅Ge₂S₇ (structure by analogy)", "solid Hg₂GeSe₄ from the Materials Project", "solid Sm₃CuGeS₇ from the Materials Project"]}}, "structure": {"cell": {"a": 7.894, "b": 7.877, "c": 6.596, "beta": 126.21}, "sites": [["Cu", "4b", 0, 0.2351, 0], ["Hg", "2a", 0.4911, 0, 0.4839], ["Ge", "2a", 0.9815, 0, 0.4806], ["Se", "2a", 0.3548, 0, 0.7649], ["S", "2a", 0.8938, 0, 0.7505], ["S", "4b", 0.3546, 0.2751, 0.2156]], "relaxed_in": "r²SCAN", "starting_structure": "a calculated one from the Open Quantum Materials Database"}, "ground_state": {"method": "r²SCAN", "program": "our DFT code", "energy_above_hull_meV_per_atom": 24, "magnetic_order": "none"}, "notes_on_the_results": {"notes": ["Aligned by the mean electrostatic potential, HSE06's valence-band top lies 0.58 eV below r²SCAN's, and its conduction-band bottom 0.12 eV above r²SCAN's, whose gap is 0.24 eV with the supercell's settings. These values leave out spin–orbit coupling, which hardly changes the ground state's gap. Unless it is said below, a deep level stays put while those edges move, so its depth changes by that edge's shift.", "The level (+1/0) is shallow: no deeper state of its electron was found by a search that began in PBEsol, and a hydrogen-like model with a calculated band mass of 0.11 free-electron masses binds it by under 0.01 eV.", "At a charge of +1, it has 3 S at 2.67 to 2.73 Å and 1 Se at 2.90 Å, where Hg had 3 S at 2.57 to 2.60 Å and 1 Se at 2.64 Å, and lies 0.7 Å off the site.", "The competing phases have Sm only as trivalent, so a real phase with another valence could raise the defect's least cost. These energies put the crystal 24 meV per atom above its competing phases of other formulas, which is within the functional's error, so it is taken as level with them, which narrows the chemical potentials' range or fixes them.", "With the Fermi level at the valence-band top, the formation energy is 3.46 eV at a charge of −1. By these runs that charge is never stable, and in a larger cell the defect may not keep it.", "With so narrow a gap in r²SCAN the bands are far from parabolic, so the band mass is rough, and so is a shallow level's depth. Only the nearest neighbours are listed, so longer bonds may be left out."]}, "run_times": {"this_property": ["Our DFT code, r²SCAN single point (8 atoms, 60 k-points): 10 s on 4 vCPUs (AMD EPYC).", "Our DFT code, HSE06 single point with band energies, 2 runs (8 atoms, 100 k-points): 84 s (bands at 3 k-points) and 1.8 min (bands at 5 k-points) on 16 vCPUs (AMD EPYC).", "Our DFT code, HSE06 single point (8 atoms, 100 k-points): 56 s on 16 vCPUs (AMD EPYC).", "Our DFT code, r²SCAN single point with band energies (8 atoms, 128 k-points, bands at 4 k-points): 15 s on 4 vCPUs (AMD EPYC).", "Our DFT code, r²SCAN DFPT permittivity and Born charges with their ground state (8 atoms, 60 k-points): 2.8 min on 16 vCPUs (AMD EPYC).", "Our DFT code, r²SCAN DFPT Γ-point phonons with their ground state (8 atoms, 60 k-points): 13 min on 16 vCPUs (AMD EPYC).", "pydefect, finite-size charge corrections, 8 runs: 2 s each on 4 vCPUs, summing to 16 s.", "Its runs, timed or not, include those on the perfect crystal, and any on an element, but not those behind its hull of competing phases."]}}